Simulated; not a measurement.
{"series": "Fluorite oxides with 2 Sn on cation sites, in a cell of 32 formula units, as a (001) film at 0% strain", "what_changes": "the host", "about": "These values are gathered from the members' own records, and the series may have further members that aren't given here. A pair of members is compared in the methods that have both. The methods disagree on it if two put it in opposite orders, each by more than any stated margin, and it's otherwise too close to tell if one is within that margin. Signs are counted likewise. A percentage is null where the mean size is within the margin. Agreement between methods doesn't show that they're right.", "quantities": [{"quantity": "the monoclinic (P2₁/c) phase's energy over that of the polar phase in the film's named orientation, in meV per formula unit", "methods_and_checks": ["DFT, from structures that the learned potential PET-MAD proposed. Each semilocal functional has its own relaxations, and any other method is a single point on those of r²SCAN+rVV10. A film is a bulk cell, strained from its own composition's stress-free polar phase. This phase takes its lowest orientation on that plane in r²SCAN+rVV10, while the polar one that it's set against isn't turned. The other methods mostly keep that orientation, which needn't be their lowest. The nearest checks against measurements follow, for r²SCAN+rVV10. The tetragonal phase's energy over the monoclinic's at 0 K, against the heats of that change in hot HfO2 and ZrO2: 28% too high on 2 values (mark 30%); the change is 98% off. This missed our marks. Whether the dopants with which one lab found a high remanent polarisation (Y, La, Sr, Ba, Nd, Sm and Er) favour polar over monoclinic HfO2, at 6.25%, more than those with a low one (Al, Ga, In, Mg, Co and Ni): 42 of 42 pairs go the right way. This met our marks. The order within either group wasn't tested. Which way HfO2's phases move with more Y, Sr, Ba, Mg or Ce, against experiment: 5 of 6 go the right way. This met our marks. The wrong one is Mg's."], "members": [{"member": "Hf0.5Zr0.5O2", "r²SCAN+rVV10": -28.7, "r²SCAN": -41.2, "PBEsol": -44.5, "LDA": -34.0, "HSE06": -49.3}, {"member": "HfO2", "r²SCAN+rVV10": -33.2, "r²SCAN": -46.6, "PBEsol": -48.3, "LDA": -38.9, "HSE06": -52.2}, {"member": "ZrO2", "r²SCAN+rVV10": -24.8, "r²SCAN": -36.4, "PBEsol": -41.3, "LDA": -30.2, "HSE06": -46.3}], "agreement": {"margin": 2.0, "all methods": {"on_each_member's_sign": {"agree": 3, "disagree": 0}, "on_each_pair's_order": {"agree": 3, "disagree": 0}}, "r²SCAN against r²SCAN+rVV10": {"on_each_member's_sign": {"agree": 3, "disagree": 0}, "on_each_pair's_order": {"agree": 3, "disagree": 0}, "mean_difference": -12.5, "mean_absolute_difference_as_percent_of_the_mean_size": 43.3, "mean_absolute_difference_in_changes_between_members_as_percent_of_their_mean_size": 21.4}, "PBEsol against r²SCAN+rVV10": {"on_each_member's_sign": {"agree": 3, "disagree": 0}, "on_each_pair's_order": {"agree": 3, "disagree": 0}, "mean_difference": -15.8, "mean_absolute_difference_as_percent_of_the_mean_size": 54.7, "mean_absolute_difference_in_changes_between_members_as_percent_of_their_mean_size": 16.7}, "LDA against r²SCAN+rVV10": {"on_each_member's_sign": {"agree": 3, "disagree": 0}, "on_each_pair's_order": {"agree": 3, "disagree": 0}, "mean_difference": -5.47, "mean_absolute_difference_as_percent_of_the_mean_size": 18.9, "mean_absolute_difference_in_changes_between_members_as_percent_of_their_mean_size": 4.8}, "HSE06 against r²SCAN+rVV10": {"on_each_member's_sign": {"agree": 3, "disagree": 0}, "on_each_pair's_order": {"agree": 3, "disagree": 0}, "mean_difference": -20.4, "mean_absolute_difference_as_percent_of_the_mean_size": 70.5, "mean_absolute_difference_in_changes_between_members_as_percent_of_their_mean_size": 29.8}}}, {"quantity": "the tetragonal (P4₂/nmc) phase's energy over that of the polar phase in the film's named orientation, in meV per formula unit", "methods_and_checks": ["DFT, from structures that the learned potential PET-MAD proposed. Each semilocal functional has its own relaxations, and any other method is a single point on those of r²SCAN+rVV10. A film is a bulk cell, strained from its own composition's stress-free polar phase. This phase takes its lowest orientation on that plane in r²SCAN+rVV10, while the polar one that it's set against isn't turned. The other methods mostly keep that orientation, which needn't be their lowest. The nearest checks against measurements follow, for r²SCAN+rVV10. The tetragonal phase's energy over the monoclinic's at 0 K, against the heats of that change in hot HfO2 and ZrO2: 28% too high on 2 values (mark 30%); the change is 98% off. This missed our marks. Whether the dopants with which one lab found a high remanent polarisation (Y, La, Sr, Ba, Nd, Sm and Er) favour polar over monoclinic HfO2, at 6.25%, more than those with a low one (Al, Ga, In, Mg, Co and Ni): 42 of 42 pairs go the right way. This met our marks. The order within either group wasn't tested. Which way HfO2's phases move with more Y, Sr, Ba, Mg or Ce, against experiment: 5 of 6 go the right way. This met our marks. The wrong one is Mg's."], "members": [{"member": "Hf0.5Zr0.5O2", "r²SCAN+rVV10": 53.2, "r²SCAN": 52.2, "PBEsol": 50.4, "LDA": 44.3, "HSE06": 49.9}, {"member": "HfO2", "note": "Its own record lists a doubt. The cell that is listed as tetragonal is so only on average. It has distorted with the cell's own period, and only 40% of the Hf and Zr that could have eight bonds keep them. An undistorted tetragonal phase would lie higher.", "r²SCAN+rVV10": 72.0, "r²SCAN": 67.1, "PBEsol": 66.1, "LDA": 69.2, "HSE06": 60.6}, {"member": "ZrO2", "r²SCAN+rVV10": 28.5, "r²SCAN": 29.9, "PBEsol": 28.3, "LDA": 19.3, "HSE06": 30.1}], "agreement": {"margin": 2.0, "all methods": {"on_each_member's_sign": {"agree": 3, "disagree": 0}, "on_each_pair's_order": {"agree": 3, "disagree": 0}}, "r²SCAN against r²SCAN+rVV10": {"on_each_member's_sign": {"agree": 3, "disagree": 0}, "on_each_pair's_order": {"agree": 3, "disagree": 0}, "mean_difference": -1.5, "mean_absolute_difference_as_percent_of_the_mean_size": 4.7, "mean_absolute_difference_in_changes_between_members_as_percent_of_their_mean_size": 14.5}, "PBEsol against r²SCAN+rVV10": {"on_each_member's_sign": {"agree": 3, "disagree": 0}, "on_each_pair's_order": {"agree": 3, "disagree": 0}, "mean_difference": -2.97, "mean_absolute_difference_as_percent_of_the_mean_size": 5.8, "mean_absolute_difference_in_changes_between_members_as_percent_of_their_mean_size": 13.1}, "LDA against r²SCAN+rVV10": {"on_each_member's_sign": {"agree": 3, "disagree": 0}, "on_each_pair's_order": {"agree": 3, "disagree": 0}, "mean_difference": -6.97, "mean_absolute_difference_as_percent_of_the_mean_size": 13.6, "mean_absolute_difference_in_changes_between_members_as_percent_of_their_mean_size": 14.7}, "HSE06 against r²SCAN+rVV10": {"on_each_member's_sign": {"agree": 3, "disagree": 0}, "on_each_pair's_order": {"agree": 3, "disagree": 0}, "mean_difference": -4.37, "mean_absolute_difference_as_percent_of_the_mean_size": 10.6, "mean_absolute_difference_in_changes_between_members_as_percent_of_their_mean_size": 29.9}}}, {"quantity": "the best-oriented polar phase's energy over that of the polar phase in the film's named orientation, in meV per formula unit", "methods_and_checks": ["DFT, from structures that the learned potential PET-MAD proposed. Each semilocal functional has its own relaxations, and any other method is a single point on those of r²SCAN+rVV10. A film is a bulk cell, strained from its own composition's stress-free polar phase. This phase takes its lowest orientation on that plane in r²SCAN+rVV10, while the polar one that it's set against isn't turned. The other methods mostly keep that orientation, which needn't be their lowest. The nearest checks against measurements follow, for r²SCAN+rVV10. The tetragonal phase's energy over the monoclinic's at 0 K, against the heats of that change in hot HfO2 and ZrO2: 28% too high on 2 values (mark 30%); the change is 98% off. This missed our marks. Whether the dopants with which one lab found a high remanent polarisation (Y, La, Sr, Ba, Nd, Sm and Er) favour polar over monoclinic HfO2, at 6.25%, more than those with a low one (Al, Ga, In, Mg, Co and Ni): 42 of 42 pairs go the right way. This met our marks. The order within either group wasn't tested. Which way HfO2's phases move with more Y, Sr, Ba, Mg or Ce, against experiment: 5 of 6 go the right way. This met our marks. The wrong one is Mg's."], "members": [{"member": "Hf0.5Zr0.5O2", "r²SCAN+rVV10": 0.0, "r²SCAN": 0.0, "PBEsol": 0.0, "LDA": 0.0, "HSE06": 0.0}, {"member": "HfO2", "r²SCAN+rVV10": 0.0, "r²SCAN": 0.0, "PBEsol": 0.0, "LDA": 0.0, "HSE06": 0.0}, {"member": "ZrO2", "r²SCAN+rVV10": 0.0, "r²SCAN": 0.0, "PBEsol": 0.0, "LDA": 0.0, "HSE06": 0.0}], "agreement": {"margin": 2.0, "all methods": {"on_each_member's_sign": {"agree": 0, "disagree": 0, "too_close_to_tell": 3}, "on_each_pair's_order": {"agree": 0, "disagree": 0, "too_close_to_tell": 3}}, "r²SCAN against r²SCAN+rVV10": {"on_each_member's_sign": {"agree": 0, "disagree": 0, "too_close_to_tell": 3}, "on_each_pair's_order": {"agree": 0, "disagree": 0, "too_close_to_tell": 3}, "mean_difference": 0.0, "mean_absolute_difference_as_percent_of_the_mean_size": null, "mean_absolute_difference_in_changes_between_members_as_percent_of_their_mean_size": null}, "PBEsol against r²SCAN+rVV10": {"on_each_member's_sign": {"agree": 0, "disagree": 0, "too_close_to_tell": 3}, "on_each_pair's_order": {"agree": 0, "disagree": 0, "too_close_to_tell": 3}, "mean_difference": 0.0, "mean_absolute_difference_as_percent_of_the_mean_size": null, "mean_absolute_difference_in_changes_between_members_as_percent_of_their_mean_size": null}, "LDA against r²SCAN+rVV10": {"on_each_member's_sign": {"agree": 0, "disagree": 0, "too_close_to_tell": 3}, "on_each_pair's_order": {"agree": 0, "disagree": 0, "too_close_to_tell": 3}, "mean_difference": 0.0, "mean_absolute_difference_as_percent_of_the_mean_size": null, "mean_absolute_difference_in_changes_between_members_as_percent_of_their_mean_size": null}, "HSE06 against r²SCAN+rVV10": {"on_each_member's_sign": {"agree": 0, "disagree": 0, "too_close_to_tell": 3}, "on_each_pair's_order": {"agree": 0, "disagree": 0, "too_close_to_tell": 3}, "mean_difference": 0.0, "mean_absolute_difference_as_percent_of_the_mean_size": null, "mean_absolute_difference_in_changes_between_members_as_percent_of_their_mean_size": null}}}, {"quantity": "the polar phase's gap, in eV", "methods_and_checks": ["DFT, from structures that the learned potential PET-MAD proposed. Each semilocal functional has its own relaxations, and any other method is a single point on those of r²SCAN+rVV10. A film is a bulk cell, strained from its own composition's stress-free polar phase. The gap counts a defect's level. The nearest checks against measurements follow. The HSE06 gap, against a film of Hf0.5Zr0.5O2: 6% too high on 1 value (mark 10%). This met our marks."], "members": [{"member": "Hf0.5Zr0.5O2", "r²SCAN+rVV10": 4.31, "r²SCAN": 4.3, "PBEsol": 3.65, "LDA": 3.7, "HSE06": 5.42}, {"member": "HfO2", "r²SCAN+rVV10": 4.47, "r²SCAN": 4.46, "PBEsol": 3.76, "LDA": 3.82, "HSE06": 5.58}, {"member": "ZrO2", "r²SCAN+rVV10": 4.2, "r²SCAN": 4.21, "PBEsol": 3.56, "LDA": 3.61, "HSE06": 5.3}], "agreement": {"margin": 0.03, "all methods": {"on_each_member's_sign": {"agree": 3, "disagree": 0}, "on_each_pair's_order": {"agree": 3, "disagree": 0}}, "r²SCAN against r²SCAN+rVV10": {"on_each_member's_sign": {"agree": 3, "disagree": 0}, "on_each_pair's_order": {"agree": 3, "disagree": 0}, "mean_difference": -0.00333, "mean_absolute_difference_as_percent_of_the_mean_size": 0.2, "mean_absolute_difference_in_changes_between_members_as_percent_of_their_mean_size": 7.4}, "PBEsol against r²SCAN+rVV10": {"on_each_member's_sign": {"agree": 3, "disagree": 0}, "on_each_pair's_order": {"agree": 3, "disagree": 0}, "mean_difference": -0.67, "mean_absolute_difference_as_percent_of_the_mean_size": 15.5, "mean_absolute_difference_in_changes_between_members_as_percent_of_their_mean_size": 25.9}, "LDA against r²SCAN+rVV10": {"on_each_member's_sign": {"agree": 3, "disagree": 0}, "on_each_pair's_order": {"agree": 3, "disagree": 0}, "mean_difference": -0.617, "mean_absolute_difference_as_percent_of_the_mean_size": 14.3, "mean_absolute_difference_in_changes_between_members_as_percent_of_their_mean_size": 22.2}, "HSE06 against r²SCAN+rVV10": {"on_each_member's_sign": {"agree": 3, "disagree": 0}, "on_each_pair's_order": {"agree": 3, "disagree": 0}, "mean_difference": 1.11, "mean_absolute_difference_as_percent_of_the_mean_size": 25.6, "mean_absolute_difference_in_changes_between_members_as_percent_of_their_mean_size": 3.7}}}, {"quantity": "the barrier to uniform reversal by the tetragonal structure, in meV per formula unit", "methods_and_checks": ["DFT, from structures that the learned potential PET-MAD proposed. Each semilocal functional has its own relaxations, and any other method is a single point on those of r²SCAN+rVV10. A film is a bulk cell, strained from its own composition's stress-free polar phase. A barrier is its top over the starting state, so it leaves out the larger climb from any lower structure on the way. Barriers have no measured values. The nearest checks against measurements follow, for r²SCAN+rVV10. The steepest slope of a uniform reversal's energy against its polarisation, on the route where it's least, against the coercive fields along c of (111) HfO2 films with Ce, Y or Zr: 7.7 times as large on 5 values (mark 50%). This missed our marks. Films switch by nuclei and moving walls."], "members": [{"member": "Hf0.5Zr0.5O2", "r²SCAN+rVV10": 60.7, "r²SCAN": 59.2, "PBEsol": 56.9, "LDA": 57.8, "HSE06": 55.7}, {"member": "HfO2", "r²SCAN+rVV10": 84.2, "r²SCAN": 81.0, "PBEsol": 78.3, "LDA": 81.2, "HSE06": 75.7}, {"member": "ZrO2", "r²SCAN+rVV10": 43.0, "r²SCAN": 42.9, "PBEsol": 40.7, "LDA": 38.3, "HSE06": 40.9}], "agreement": {"margin": 2.0, "all methods": {"on_each_member's_sign": {"agree": 3, "disagree": 0}, "on_each_pair's_order": {"agree": 3, "disagree": 0}}, "r²SCAN against r²SCAN+rVV10": {"on_each_member's_sign": {"agree": 3, "disagree": 0}, "on_each_pair's_order": {"agree": 3, "disagree": 0}, "mean_difference": -1.6, "mean_absolute_difference_as_percent_of_the_mean_size": 2.6, "mean_absolute_difference_in_changes_between_members_as_percent_of_their_mean_size": 7.5}, "PBEsol against r²SCAN+rVV10": {"on_each_member's_sign": {"agree": 3, "disagree": 0}, "on_each_pair's_order": {"agree": 3, "disagree": 0}, "mean_difference": -4.0, "mean_absolute_difference_as_percent_of_the_mean_size": 6.4, "mean_absolute_difference_in_changes_between_members_as_percent_of_their_mean_size": 8.7}, "LDA against r²SCAN+rVV10": {"on_each_member's_sign": {"agree": 3, "disagree": 0}, "on_each_pair's_order": {"agree": 3, "disagree": 0}, "mean_difference": -3.53, "mean_absolute_difference_as_percent_of_the_mean_size": 5.6, "mean_absolute_difference_in_changes_between_members_as_percent_of_their_mean_size": 4.4}, "HSE06 against r²SCAN+rVV10": {"on_each_member's_sign": {"agree": 3, "disagree": 0}, "on_each_pair's_order": {"agree": 3, "disagree": 0}, "mean_difference": -5.2, "mean_absolute_difference_as_percent_of_the_mean_size": 8.3, "mean_absolute_difference_in_changes_between_members_as_percent_of_their_mean_size": 15.5}}}, {"quantity": "the barrier to uniform reversal across the cation planes, in meV per formula unit", "methods_and_checks": ["DFT, from structures that the learned potential PET-MAD proposed. Each semilocal functional has its own relaxations, and any other method is a single point on those of r²SCAN+rVV10. A film is a bulk cell, strained from its own composition's stress-free polar phase. A barrier is its top over the starting state, so it leaves out the larger climb from any lower structure on the way. Barriers have no measured values. The nearest checks against measurements follow, for r²SCAN+rVV10. The steepest slope of a uniform reversal's energy against its polarisation, on the route where it's least, against the coercive fields along c of (111) HfO2 films with Ce, Y or Zr: 7.7 times as large on 5 values (mark 50%). This missed our marks. Films switch by nuclei and moving walls."], "members": [{"member": "Hf0.5Zr0.5O2", "r²SCAN+rVV10": 149.9, "r²SCAN": 164.6, "PBEsol": 153.4, "LDA": 148.8, "HSE06": 182.8}, {"member": "HfO2", "r²SCAN+rVV10": 168.2, "r²SCAN": 182.9, "PBEsol": 170.3, "LDA": 166.1, "HSE06": 199.2}, {"member": "ZrO2", "r²SCAN+rVV10": 131.9, "r²SCAN": 146.9, "PBEsol": 136.9, "LDA": 131.9, "HSE06": 167.8}], "agreement": {"margin": 2.0, "all methods": {"on_each_member's_sign": {"agree": 3, "disagree": 0}, "on_each_pair's_order": {"agree": 3, "disagree": 0}}, "r²SCAN against r²SCAN+rVV10": {"on_each_member's_sign": {"agree": 3, "disagree": 0}, "on_each_pair's_order": {"agree": 3, "disagree": 0}, "mean_difference": 14.8, "mean_absolute_difference_as_percent_of_the_mean_size": 9.9, "mean_absolute_difference_in_changes_between_members_as_percent_of_their_mean_size": 0.8}, "PBEsol against r²SCAN+rVV10": {"on_each_member's_sign": {"agree": 3, "disagree": 0}, "on_each_pair's_order": {"agree": 3, "disagree": 0}, "mean_difference": 3.53, "mean_absolute_difference_as_percent_of_the_mean_size": 2.4, "mean_absolute_difference_in_changes_between_members_as_percent_of_their_mean_size": 8.0}, "LDA against r²SCAN+rVV10": {"on_each_member's_sign": {"agree": 3, "disagree": 0}, "on_each_pair's_order": {"agree": 3, "disagree": 0}, "mean_difference": -1.07, "mean_absolute_difference_as_percent_of_the_mean_size": 0.7, "mean_absolute_difference_in_changes_between_members_as_percent_of_their_mean_size": 5.8}, "HSE06 against r²SCAN+rVV10": {"on_each_member's_sign": {"agree": 3, "disagree": 0}, "on_each_pair's_order": {"agree": 3, "disagree": 0}, "mean_difference": 33.3, "mean_absolute_difference_as_percent_of_the_mean_size": 22.2, "mean_absolute_difference_in_changes_between_members_as_percent_of_their_mean_size": 13.5}}}, {"quantity": "the barrier on the lowest free path found, in meV per formula unit", "methods_and_checks": ["DFT, from structures that the learned potential PET-MAD proposed. Each semilocal functional has its own relaxations, and any other method is a single point on those of r²SCAN+rVV10. A film is a bulk cell, strained from its own composition's stress-free polar phase. A barrier is its top over the starting state, so it leaves out the larger climb from any lower structure on the way. On a free path the rows of atoms needn't reverse in step, so its barrier depends on the cell's size. The main method is r²SCAN+rVV10. The other methods have only the saddle that is highest in the main one. Barriers have no measured values. The nearest checks against measurements follow, for r²SCAN+rVV10. The steepest slope of a uniform reversal's energy against its polarisation, on the route where it's least, against the coercive fields along c of (111) HfO2 films with Ce, Y or Zr: 7.7 times as large on 5 values (mark 50%). This missed our marks. Films switch by nuclei and moving walls."], "members": [{"member": "Hf0.5Zr0.5O2", "r²SCAN+rVV10": 36.5, "r²SCAN": 38.1, "PBEsol": 33.4, "LDA": 35.2, "HSE06": 40.9}, {"member": "HfO2", "r²SCAN+rVV10": 39.9, "r²SCAN": 40.8, "PBEsol": 36.5, "LDA": 38.4, "HSE06": 42.9}, {"member": "ZrO2", "r²SCAN+rVV10": 35.0, "r²SCAN": 33.0, "PBEsol": 35.0, "LDA": 34.1, "HSE06": 31.4}], "agreement": {"margin": 2.0, "all methods": {"on_each_member's_sign": {"agree": 3, "disagree": 0}, "on_each_pair's_order": {"agree": 0, "disagree": 0, "too_close_to_tell": 3}}, "r²SCAN against r²SCAN+rVV10": {"on_each_member's_sign": {"agree": 3, "disagree": 0}, "on_each_pair's_order": {"agree": 2, "disagree": 0, "too_close_to_tell": 1}, "mean_difference": 0.167, "mean_absolute_difference_as_percent_of_the_mean_size": 4.0, "mean_absolute_difference_in_changes_between_members_as_percent_of_their_mean_size": 73.5}, "PBEsol against r²SCAN+rVV10": {"on_each_member's_sign": {"agree": 3, "disagree": 0}, "on_each_pair's_order": {"agree": 1, "disagree": 0, "too_close_to_tell": 2}, "mean_difference": -2.17, "mean_absolute_difference_as_percent_of_the_mean_size": 5.8, "mean_absolute_difference_in_changes_between_members_as_percent_of_their_mean_size": 69.4}, "LDA against r²SCAN+rVV10": {"on_each_member's_sign": {"agree": 3, "disagree": 0}, "on_each_pair's_order": {"agree": 2, "disagree": 0, "too_close_to_tell": 1}, "mean_difference": -1.23, "mean_absolute_difference_as_percent_of_the_mean_size": 3.3, "mean_absolute_difference_in_changes_between_members_as_percent_of_their_mean_size": 12.2}, "HSE06 against r²SCAN+rVV10": {"on_each_member's_sign": {"agree": 3, "disagree": 0}, "on_each_pair's_order": {"agree": 1, "disagree": 0, "too_close_to_tell": 2}, "mean_difference": 1.27, "mean_absolute_difference_as_percent_of_the_mean_size": 9.9, "mean_absolute_difference_in_changes_between_members_as_percent_of_their_mean_size": 163.3}}}, {"quantity": "the polarisation that reverses by the tetragonal structure, in μC/cm²", "methods_and_checks": ["DFT, from structures that the learned potential PET-MAD proposed. Each semilocal functional has its own relaxations, and any other method is a single point on those of r²SCAN+rVV10. A film is a bulk cell, strained from its own composition's stress-free polar phase. The nearest checks against measurements follow, for r²SCAN+rVV10. The polarisation by the tetragonal route, against spontaneous ones inferred from Y-doped HfO2 films: 12% off on 3 values (mark 20%). This met our marks. That polarisation, against √3 times the remanent one of (111) HfO2 films with Ce, Y or Zr: 2.1 times as large on 5 values (mark 20%); the changes are 46% off; 2 of 2 go the right way. This missed our marks. A remanent value counts only the part of a film that is polar and switches."], "members": [{"member": "Hf0.5Zr0.5O2", "r²SCAN+rVV10": 52.2, "r²SCAN": 49.6, "PBEsol": 52.8, "LDA": 55.4}, {"member": "HfO2", "r²SCAN+rVV10": 52.6, "r²SCAN": 50.1, "PBEsol": 52.8, "LDA": 55.6}, {"member": "ZrO2", "r²SCAN+rVV10": 51.7, "r²SCAN": 48.6, "PBEsol": 52.4, "LDA": 54.9}], "agreement": {"margin": 0.3, "all methods": {"on_each_member's_sign": {"agree": 3, "disagree": 0}, "on_each_pair's_order": {"agree": 2, "disagree": 0, "too_close_to_tell": 1}}, "r²SCAN against r²SCAN+rVV10": {"on_each_member's_sign": {"agree": 3, "disagree": 0}, "on_each_pair's_order": {"agree": 3, "disagree": 0}, "mean_difference": -2.73, "mean_absolute_difference_as_percent_of_the_mean_size": 5.2, "mean_absolute_difference_in_changes_between_members_as_percent_of_their_mean_size": 66.7}, "PBEsol against r²SCAN+rVV10": {"on_each_member's_sign": {"agree": 3, "disagree": 0}, "on_each_pair's_order": {"agree": 2, "disagree": 0, "too_close_to_tell": 1}, "mean_difference": 0.5, "mean_absolute_difference_as_percent_of_the_mean_size": 1.0, "mean_absolute_difference_in_changes_between_members_as_percent_of_their_mean_size": 55.6}, "LDA against r²SCAN+rVV10": {"on_each_member's_sign": {"agree": 3, "disagree": 0}, "on_each_pair's_order": {"agree": 2, "disagree": 0, "too_close_to_tell": 1}, "mean_difference": 3.13, "mean_absolute_difference_as_percent_of_the_mean_size": 6.0, "mean_absolute_difference_in_changes_between_members_as_percent_of_their_mean_size": 22.2}}}, {"quantity": "the polarisation that reverses across the cation planes, in μC/cm²", "methods_and_checks": ["DFT, from structures that the learned potential PET-MAD proposed. Each semilocal functional has its own relaxations, and any other method is a single point on those of r²SCAN+rVV10. A film is a bulk cell, strained from its own composition's stress-free polar phase. The nearest checks against measurements follow, for r²SCAN+rVV10. The polarisation by the tetragonal route, against spontaneous ones inferred from Y-doped HfO2 films: 12% off on 3 values (mark 20%). This met our marks. That polarisation, against √3 times the remanent one of (111) HfO2 films with Ce, Y or Zr: 2.1 times as large on 5 values (mark 20%); the changes are 46% off; 2 of 2 go the right way. This missed our marks. A remanent value counts only the part of a film that is polar and switches."], "members": [{"member": "Hf0.5Zr0.5O2", "r²SCAN+rVV10": 69.0, "r²SCAN": 70.8, "PBEsol": 68.6, "LDA": 68.0}, {"member": "HfO2", "r²SCAN+rVV10": 69.5, "r²SCAN": 71.3, "PBEsol": 69.2, "LDA": 68.6}, {"member": "ZrO2", "r²SCAN+rVV10": 68.6, "r²SCAN": 71.0, "PBEsol": 68.3, "LDA": 67.7}], "agreement": {"margin": 0.3, "all methods": {"on_each_member's_sign": {"agree": 3, "disagree": 0}, "on_each_pair's_order": {"agree": 1, "disagree": 0, "too_close_to_tell": 2}}, "r²SCAN against r²SCAN+rVV10": {"on_each_member's_sign": {"agree": 3, "disagree": 0}, "on_each_pair's_order": {"agree": 1, "disagree": 0, "too_close_to_tell": 2}, "mean_difference": 2.0, "mean_absolute_difference_as_percent_of_the_mean_size": 2.9, "mean_absolute_difference_in_changes_between_members_as_percent_of_their_mean_size": 66.7}, "PBEsol against r²SCAN+rVV10": {"on_each_member's_sign": {"agree": 3, "disagree": 0}, "on_each_pair's_order": {"agree": 2, "disagree": 0, "too_close_to_tell": 1}, "mean_difference": -0.333, "mean_absolute_difference_as_percent_of_the_mean_size": 0.5, "mean_absolute_difference_in_changes_between_members_as_percent_of_their_mean_size": 11.1}, "LDA against r²SCAN+rVV10": {"on_each_member's_sign": {"agree": 3, "disagree": 0}, "on_each_pair's_order": {"agree": 2, "disagree": 0, "too_close_to_tell": 1}, "mean_difference": -0.933, "mean_absolute_difference_as_percent_of_the_mean_size": 1.4, "mean_absolute_difference_in_changes_between_members_as_percent_of_their_mean_size": 11.1}}}]}